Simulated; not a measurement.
{"material": "amorphous Si₇₂Al₂₈ oxynitride with 37% N", "nominal_atomic_percent": {"Al": 10.9, "N": 22.6, "O": 38.48, "Si": 28.02}, "how_its_cells_were_made": "The learned potential PET-MAD-S 1.6 cooled 6 melts of about 102 atoms (starting temperature 3700 to 4300 K) at 81 to 94 K/ps, with its pressure corrected to DFT's, to 45% of their starting temperature, and then to 300 K in a few ps. VASP, in r²SCAN+rVV10 without spin, then relaxed each glass's atoms and volume at 0 K. Springs kept the hot anions from pairing. So fast a quench leaves more disorder than a real glass has, and the composition may really crystallise or unmix.", "cells": 6, "density": {"method": "The volume that VASP's r²SCAN+rVV10 gave after the learned potential's quench.", "known_error": "It was 4% from the measured density (root mean square) in 45 oxide glasses and dense films.", "g_per_cm3": 2.74}, "thermal_conductivity": {"method": "Calculated by the harmonic theory of Allen and Feldman, in r²SCAN+rVV10 without spin, by our plane-wave PAW DFT code. That relaxed each cell's atoms again at its volume, to 0.003 eV/Å, and found its force constants by perturbation theory, at 500 eV and Γ. They were interpolated to 4×4×4 wavevectors, with the long-ranged forces of the Born charges. A mode's diffusivity sums its couplings to the others by the heat flux, and we gave that sum's delta function a Gaussian's standard deviation of 1.6 to 1.7 meV, which is four spacings of the lower half of the modes. The modes have Bose–Einstein statistics, and the structure is frozen at every temperature. Anharmonicity, the long free paths of sound waves, any electrons' heat and a film's interfaces are left out.", "known_error": "It usually reads low, and it failed its check on films. For about 55 bulk oxide glasses at room temperature, it gave a median 0.8 of the measured value, and 0.65 to 1.1 for eight in ten. About a quarter of those were measured as diffusivities, which we multiplied by our own heat capacities. For 19 oxide and nitride films the median was 0.8 too, but that range was 0.5 to 1.6, and it predicted the changes between one laboratory's films no better than assuming none. In–Zn and In–Ga–Zn oxides read 0.45 to 0.75, and no oxide of Hf or Zr could be checked. Other temperatures are nearly unchecked, and the cold values can be much lower still, as Si₃N₄'s was at 100 K.", "numerical_tests": "In tests on three to fourteen oxide cells each, other k-points, a higher cutoff or HSE06 moved the value at 300 K by under 2%. Twice the atoms moved Al₂O₃'s by 2%, and SiO₂'s by −1 ± 8%. VASP's force constants, with our own sum, agreed within 3% in two cells.", "cautions": ["Some of these results are doubtful; see the notes after them."], "at_300_k_w_per_m_k": 1.14, "its_standard_error_over_the_cells": 0.04, "by_cell_at_300_k_w_per_m_k": {"1": 1.18, "2": 1.19, "3": 1.11, "4": 1.15, "5": 1.25, "6": 0.95}, "thermal_diffusivity_at_300_k_mm2_per_s": 0.569, "by_temperature_w_per_m_k": {"100 K": 0.465, "150 K": 0.714, "200 K": 0.899, "250 K": 1.04, "300 K": 1.14, "400 K": 1.28, "500 K": 1.36, "600 K": 1.42}, "notes_on_the_results": {"cautions": ["In cell 3, halving or doubling the Gaussian changes the value at 100 K by 10%."]}}, "minimum_thermal_conductivity": {"method": "Cahill and Pohl's formula, for comparison, with the speeds of sound from Voigt's averages of VASP's r²SCAN+rVV10 elastic constants. For those a learned potential proposed how the ions follow a strain.", "known_error": "For about 75 oxides and nitrides, the value at 300 K was a median 1.0 times the measured one, and 0.7 to 1.6 for eight in ten. Such cells' Young's moduli average about a fifth under the measured ones, so the speeds are probably a tenth low.", "longitudinal_and_transverse_speeds_km_per_s": [7.85, 4.57], "at_300_k_w_per_m_k": 1.4, "at_high_temperature_w_per_m_k": 1.8}, "thermodynamics": {"method": "Our harmonic sums over the same r²SCAN+rVV10 modes of our DFT code, at constant volume.", "known_error": "They weren't checked against measurements. They leave out anharmonicity, expansion, the glass transition and the configurational entropy.", "heat_capacity_j_per_g_k": {"100 K": 0.214, "150 K": 0.372, "200 K": 0.511, "250 K": 0.629, "300 K": 0.729, "400 K": 0.877, "500 K": 0.975, "600 K": 1.04}, "vibrational_entropy_at_300_k_j_per_k_and_mole_of_atoms": 12.2, "zero_point_energy_mev_per_atom": 104.0}, "vibrations": {"method": "Our sums over the same harmonic r²SCAN+rVV10 modes and Allen–Feldman diffusivities of our DFT code, with the cells pooled. A participation ratio is 1 where all atoms share a mode's energy equally.", "known_error": "They weren't checked against measurements. In four cells of various glasses, VASP's wavenumbers agreed within about 5 cm⁻¹ (root mean square). So small a cell describes the lowest band poorly, and overstates a localised mode's participation ratio.", "columns": ["per cent of the modes", "their mean diffusivity in mm²/s", "per cent of the conductivity at 300 K", "their mean participation ratio at Γ", "per cent of the infrared intensity at Γ, by the Born charges of every cell"], "by_wavenumber_per_cm": {"0 to 100": [2.4, 1.352, 9.6, 0.32, 0.2], "100 to 200": [10.1, 0.789, 22.8, 0.48, 0.7], "200 to 300": [13.0, 0.689, 23.7, 0.46, 2.0], "300 to 400": [13.6, 0.576, 18.6, 0.48, 5.0], "400 to 500": [11.1, 0.454, 10.5, 0.46, 7.4], "500 to 600": [8.2, 0.409, 5.8, 0.4, 6.0], "600 to 700": [7.8, 0.33, 3.6, 0.35, 7.2], "700 to 800": [8.2, 0.228, 2.1, 0.28, 12.7], "800 to 900": [6.9, 0.193, 1.2, 0.2, 16.1], "900 to 1000": [6.0, 0.17, 0.7, 0.13, 16.4], "1000 to 1100": [7.1, 0.23, 0.8, 0.18, 16.9], "1100 to 1200": [4.6, 0.257, 0.4, 0.14, 8.0], "1200 to 1300": [1.0, 0.14, 0.0, 0.03, 1.4]}}, "dielectric_response": {"method": "Perturbation theory in r²SCAN+rVV10 by our DFT code, on a shifted 2×2×2 mesh, with the ions' part from the harmonic modes at Γ. One soft mode can dominate that part in a cell, so these are medians over every cell.", "known_error": "These weren't themselves checked against measurements. In 356 oxide cells both constants were a median 2% above those of a method in VASP, whose static constant erred by about 25% against measured oxides. That one was 1.6 to 1.8 times too high for five of nine films with much La or Zr, and only 0.4 to 0.6 of the four highest measured constants, those of Nb₂O₅, SrTa₂O₆, LaLuO₃ and a bismuth borate.", "electronic_dielectric_constant": 2.98, "static_dielectric_constant": 6.73, "mean_born_charges_e": {"Al": 2.77, "N": -2.16, "O": -1.83, "Si": 3.19}}, "run_times": ["r²SCAN+rVV10 relaxation, perturbation theory with a field and Allen–Feldman sums in our DFT code, 6 runs (100 to 103 atoms): 386 to 476 s each on 16 vCPUs (AMD EPYC)."]}